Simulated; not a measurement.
{"material": "monolayer h-BN on Rh(100)", "family": "monolayer boron nitride on conductors", "design": {"channel": "h-BN", "contact": "Rh", "face": "(100)"}, "system": "monolayer h-BN on Rh(100)", "channel": "h-BN", "contact": "Rh", "contact_structure": "fcc", "contact_face": "(100)", "method": "One unstrained sheet on a slab of the contact, relaxed in r²SCAN+rVV10 by our DFT code, with 0.1 eV of Gaussian smearing, from a structure that the learned potential PET-MAD had chosen and relaxed. The free sheet's HSE06 band edges, with spin–orbit shifts from r²SCAN in VASP, are placed by the electrostatic potential at the sheet's innermost atoms. The values are the cells' weighted mean.", "check_against_measurements": {"summary": "Against published spectra on nine clean conductors (graphite, and faces of Cu, Ni, Pt, Ir, Rh and Ru, such as those of Fernandez et al.), the hole barriers were all too low, by 0.49 eV on average. The change from one contact to another was 0.40 eV off (root mean square), against 0.93 for predicting no change, or 0.39 against 0.52 without Ni. Rh counts at the upper of its two bands, and Ru at an upper band that was read by eye from a figure of Brugger et al. (2008). With the value that they state, the change is 1.14 eV off, against 1.44. A tenth measured contact gave no result. The other properties, the metallic compounds and the layered conductors but graphite weren't compared. These figures are from single relaxations, with no second start close to the contact.", "properties": {"hole barrier": {"bar": "missed, with an error in a change of 1.14 eV if Ru counts at its source's own value, against a bar of 0.40 and 1.44 for predicting no change, though the least resolved change rests on the 0.40 eV that its upper band gives", "least_change_taken_as_resolved": "0.4 eV"}}}, "known_limit": "A grown sheet's large moiré, with its tightly and loosely bound regions, isn't represented. Free h-BN's calculated conduction edge lies at Γ and near the vacuum level, so it is probably a diffuse state outside the sheet, which a contact would move. It was shifted rigidly all the same. The barrier to the sheet's own band at K is about 0.5 eV higher.", "limits": "This is an ideal, clean and static contact to an undoped sheet, unlike a metal that is evaporated straight onto one. The free sheet's edges are moved rigidly, which leaves out the contact's screening of the gap and the mixing of their states. Barriers read from transistors can be far lower. Only pure Fe, Co and Ni have spin, and no charge density wave is looked for, though a contact's free top layer can relax into one. The sheet can shift one thin slab's work function by up to about 0.3 eV.", "definitions": "The electron barrier is the sheet's conduction edge less the Fermi level, and the hole barrier the Fermi level less its valence edge. The spacing is between the two facing planes of atoms. The work of separation parts the two without letting either relax.", "free_sheet": {"structure": "honeycomb", "lattice_A": [2.499, 2.499], "ionisation_energy_eV": 6.576, "electron_affinity_eV": 0.955}, "values": {"electron_barrier_eV": 2.671, "hole_barrier_eV": 2.95, "work_function_of_slab_underside_eV": 5.208, "vacuum_level_change_on_adding_sheet_eV": -1.287, "rigid_work_of_separation_J_per_m2": 0.62, "spacing_between_outer_planes_A": 2.891}, "cells": [{"contact_thickness": "5 planes", "contact_strains": [0.0002, -0.0101], "area_A2": 113.61, "weight": 0.5, "values": {"electron_barrier_eV": 2.76, "hole_barrier_eV": 2.861, "work_function_of_slab_underside_eV": 5.225, "vacuum_level_change_on_adding_sheet_eV": -1.257, "rigid_work_of_separation_J_per_m2": 0.569, "spacing_between_outer_planes_A": 2.953}, "largest_force_eV_per_A": 0.028, "structure_from_learned_potential": {"cell_A": [[-3.749, -6.494, 0.0], [11.247, -10.823, 0.0], [0.0, 0.0, 24.285]], "symbols": ["B", "N", "B", "N", "B", "N", "B", "N", "B", "N", "B", "N", "B", "N", "B", "N", "B", "N", "B", "N", "B", "N", "B", "N", "B", "N", "B", "N", "B", "N", "B", "N", "B", "N", "B", "N", "B", "N", "B", "N", "B", "N", "Rh", "Rh", "Rh", "Rh", "Rh", "Rh", "Rh", "Rh", "Rh", "Rh", "Rh", "Rh", "Rh", "Rh", "Rh", "Rh", "Rh", "Rh", "Rh", "Rh", "Rh", "Rh", "Rh", "Rh", "Rh", "Rh", "Rh", "Rh", "Rh", "Rh", "Rh", "Rh", "Rh", "Rh", "Rh", "Rh", "Rh", "Rh", "Rh", "Rh", "Rh", "Rh", "Rh", "Rh", "Rh", "Rh", "Rh", "Rh", "Rh", "Rh", "Rh", "Rh", "Rh", "Rh", "Rh", "Rh", "Rh", "Rh", "Rh", "Rh", "Rh", "Rh", "Rh", "Rh", "Rh", "Rh", "Rh", "Rh", "Rh", "Rh", "Rh", "Rh", "Rh", "Rh", "Rh", "Rh", "Rh", "Rh", "Rh", "Rh"], "positions_A": [[6.167, -22.345, 16.973], [6.178, -20.888, 16.82], [4.921, -20.163, 16.662], [4.932, -18.693, 16.82], [3.681, -17.966, 16.823], [3.666, -16.554, 17.136], [2.433, -15.821, 17.011], [2.42, -14.39, 17.185], [11.169, -26.634, 16.852], [11.169, -25.216, 17.105], [9.92, -24.492, 17.11], [9.922, -23.051, 17.174], [8.674, -22.33, 17.075], [8.672, -20.88, 17.129], [7.435, -20.15, 16.968], [7.415, -18.715, 17.168], [6.179, -17.981, 17.052], [6.164, -16.551, 17.244], [4.915, -15.831, 17.168], [4.917, -14.388, 17.136], [3.665, -13.686, 17.011], [3.66, -12.244, 16.796], [12.422, -24.494, 17.087], [12.421, -23.048, 17.108], [11.17, -22.329, 17.112], [11.169, -20.88, 17.182], [9.916, -20.157, 17.192], [9.913, -18.716, 17.285], [8.664, -17.994, 17.221], [8.664, -16.551, 17.177], [7.41, -15.848, 17.058], [7.404, -14.413, 16.823], [6.147, -13.694, 16.822], [6.174, -12.228, 16.78], [4.92, -11.504, 16.653], [4.931, -10.043, 16.798], [13.648, -22.338, 16.851], [13.661, -20.88, 16.872], [12.404, -20.154, 17.062], [12.415, -18.722, 17.178], [11.163, -17.998, 17.189], [11.166, -16.558, 17.128], [-0.012, 0.004, 14.485], [-1.852, -3.264, 14.574], [0.702, -2.56, 14.49], [-1.183, -5.828, 14.491], [1.388, -5.133, 14.499], [3.937, -4.486, 14.49], [-0.479, -8.385, 14.493], [2.102, -7.664, 14.492], [4.688, -7.039, 14.488], [2.714, -10.227, 14.624], [5.376, -9.58, 14.597], [7.97, -8.935, 14.487], [3.486, -12.856, 14.596], [6.053, -12.153, 14.601], [8.664, -11.506, 14.61], [6.794, -14.739, 14.608], [9.607, -9.876, 12.662], [7.733, -13.123, 12.662], [-0.937, -1.623, 12.662], [-2.812, -4.87, 12.662], [-0.234, -4.194, 12.662], [2.343, -3.517, 12.662], [-2.109, -7.441, 12.662], [0.469, -6.764, 12.662], [3.046, -6.088, 12.662], [1.172, -9.335, 12.662], [3.749, -8.658, 12.662], [6.327, -7.982, 12.662], [5.624, -5.411, 12.662], [4.452, -11.229, 12.662], [7.03, -10.552, 12.662], [5.155, -13.799, 12.662], [7.967, -8.929, 10.753], [6.092, -12.176, 10.753], [8.67, -11.499, 10.753], [6.795, -14.746, 10.753], [9.373, -14.07, 10.753], [0.703, -2.57, 10.753], [11.247, -10.823, 10.753], [-1.172, -5.817, 10.753], [1.406, -5.141, 10.753], [-0.469, -8.388, 10.753], [2.109, -7.711, 10.753], [4.686, -7.035, 10.753], [3.984, -4.464, 10.753], [2.812, -10.282, 10.753], [5.389, -9.605, 10.753], [3.515, -12.852, 10.753], [6.327, -7.982, 8.832], [4.452, -11.229, 8.832], [7.03, -10.552, 8.832], [5.155, -13.799, 8.832], [7.733, -13.123, 8.832], [10.31, -12.446, 8.832], [9.607, -9.876, 8.832], [8.436, -15.693, 8.832], [-0.234, -4.194, 8.832], [-2.109, -7.441, 8.832], [0.469, -6.764, 8.832], [3.046, -6.088, 8.832], [2.343, -3.517, 8.832], [1.172, -9.335, 8.832], [3.749, -8.658, 8.832], [5.624, -5.411, 8.832], [4.686, -7.035, 7.0], [2.812, -10.282, 7.0], [5.389, -9.605, 7.0], [3.515, -12.852, 7.0], [6.092, -12.176, 7.0], [8.67, -11.499, 7.0], [7.967, -8.929, 7.0], [6.795, -14.746, 7.0], [-1.875, -3.247, 7.0], [0.0, 0.0, 7.0], [-1.172, -5.817, 7.0], [1.406, -5.141, 7.0], [0.703, -2.57, 7.0], [-0.469, -8.388, 7.0], [2.109, -7.711, 7.0], [3.984, -4.464, 7.0]]}, "structure_after_dft": {"cell_A": [[-3.749, -6.494, 0.0], [11.247, -10.823, 0.0], [0.0, 0.0, 24.285]], "symbols": ["B", "N", "B", "N", "B", "N", "B", "N", "B", "N", "B", "N", "B", "N", "B", "N", "B", "N", "B", "N", "B", "N", "B", "N", "B", "N", "B", "N", "B", "N", "B", "N", "B", "N", "B", "N", "B", "N", "B", "N", "B", "N", "Rh", "Rh", "Rh", "Rh", "Rh", "Rh", "Rh", "Rh", "Rh", "Rh", "Rh", "Rh", "Rh", "Rh", "Rh", "Rh", "Rh", "Rh", "Rh", "Rh", "Rh", "Rh", "Rh", "Rh", "Rh", "Rh", "Rh", "Rh", "Rh", "Rh", "Rh", "Rh", "Rh", "Rh", "Rh", "Rh", "Rh", "Rh", "Rh", "Rh", "Rh", "Rh", "Rh", "Rh", "Rh", "Rh", "Rh", "Rh", "Rh", "Rh", "Rh", "Rh", "Rh", "Rh", "Rh", "Rh", "Rh", "Rh", "Rh", "Rh", "Rh", "Rh", "Rh", "Rh", "Rh", "Rh", "Rh", "Rh", "Rh", "Rh", "Rh", "Rh", "Rh", "Rh", "Rh", "Rh", "Rh", "Rh", "Rh", "Rh"], "positions_A": [[6.226, -22.416, 17.456], [6.225, -20.971, 17.398], [4.986, -20.255, 17.217], [4.98, -18.805, 17.204], [3.741, -18.077, 17.056], [3.726, -16.643, 17.233], [2.48, -15.914, 17.206], [2.478, -14.478, 17.336], [11.22, -26.734, 17.251], [11.226, -25.304, 17.42], [9.975, -24.579, 17.478], [9.977, -23.138, 17.546], [8.726, -22.415, 17.532], [8.724, -20.971, 17.546], [7.477, -20.25, 17.461], [7.472, -18.805, 17.481], [6.23, -18.084, 17.352], [6.223, -16.641, 17.38], [4.979, -15.923, 17.273], [4.976, -14.478, 17.208], [3.72, -13.764, 17.181], [3.716, -12.316, 17.079], [12.474, -24.58, 17.368], [12.477, -23.136, 17.404], [11.223, -22.416, 17.471], [11.226, -20.972, 17.499], [9.973, -20.249, 17.531], [9.973, -18.806, 17.56], [8.723, -18.085, 17.508], [8.722, -16.64, 17.473], [7.476, -15.926, 17.339], [7.477, -14.483, 17.184], [6.226, -13.773, 17.036], [6.228, -12.312, 16.889], [4.964, -11.583, 16.964], [4.974, -10.141, 17.117], [13.711, -22.415, 17.229], [13.72, -20.97, 17.274], [12.469, -20.247, 17.418], [12.475, -18.808, 17.505], [11.223, -18.085, 17.532], [11.223, -16.642, 17.545], [0.007, -0.004, 14.362], [-1.867, -3.251, 14.376], [0.705, -2.571, 14.373], [-1.17, -5.819, 14.374], [1.405, -5.142, 14.372], [3.972, -4.466, 14.372], [-0.472, -8.385, 14.373], [2.107, -7.702, 14.371], [4.683, -7.033, 14.366], [2.787, -10.268, 14.385], [5.382, -9.596, 14.395], [7.968, -8.931, 14.366], [3.502, -12.85, 14.408], [6.1, -12.179, 14.494], [8.679, -11.499, 14.375], [6.798, -14.754, 14.381], [9.607, -9.876, 12.549], [7.733, -13.123, 12.549], [-0.937, -1.623, 12.549], [-2.812, -4.87, 12.549], [-0.234, -4.194, 12.549], [2.343, -3.517, 12.549], [-2.109, -7.441, 12.549], [0.469, -6.764, 12.549], [3.046, -6.088, 12.549], [1.172, -9.335, 12.549], [3.749, -8.658, 12.549], [6.327, -7.982, 12.549], [5.624, -5.411, 12.549], [4.452, -11.229, 12.549], [7.03, -10.552, 12.549], [5.155, -13.799, 12.549], [7.967, -8.929, 10.636], [6.092, -12.176, 10.636], [8.67, -11.499, 10.636], [6.795, -14.746, 10.636], [9.373, -14.07, 10.636], [0.703, -2.57, 10.636], [11.247, -10.823, 10.636], [-1.172, -5.817, 10.636], [1.406, -5.141, 10.636], [-0.469, -8.388, 10.636], [2.109, -7.711, 10.636], [4.686, -7.035, 10.636], [3.984, -4.464, 10.636], [2.812, -10.282, 10.636], [5.389, -9.605, 10.636], [3.515, -12.852, 10.636], [6.327, -7.982, 8.713], [4.452, -11.229, 8.713], [7.03, -10.552, 8.713], [5.155, -13.799, 8.713], [7.733, -13.123, 8.713], [10.31, -12.446, 8.713], [9.607, -9.876, 8.713], [8.436, -15.693, 8.713], [-0.234, -4.194, 8.713], [-2.109, -7.441, 8.713], [0.469, -6.764, 8.713], [3.046, -6.088, 8.713], [2.343, -3.517, 8.713], [1.172, -9.335, 8.713], [3.749, -8.658, 8.713], [5.624, -5.411, 8.713], [4.686, -7.035, 6.891], [2.812, -10.282, 6.891], [5.389, -9.605, 6.891], [3.515, -12.852, 6.891], [6.092, -12.176, 6.891], [8.67, -11.499, 6.891], [7.967, -8.929, 6.891], [6.795, -14.746, 6.891], [-1.875, -3.247, 6.891], [0.0, 0.0, 6.891], [-1.172, -5.817, 6.891], [1.406, -5.141, 6.891], [0.703, -2.57, 6.891], [-0.469, -8.388, 6.891], [2.109, -7.711, 6.891], [3.984, -4.464, 6.891]]}}, {"contact_thickness": "6 planes", "contact_strains": [0.0002, -0.0101], "area_A2": 113.61, "weight": 0.5, "values": {"electron_barrier_eV": 2.582, "hole_barrier_eV": 3.038, "work_function_of_slab_underside_eV": 5.19, "vacuum_level_change_on_adding_sheet_eV": -1.318, "rigid_work_of_separation_J_per_m2": 0.671, "spacing_between_outer_planes_A": 2.83}, "largest_force_eV_per_A": 0.039, "structure_from_learned_potential": {"cell_A": [[-3.749, -6.494, 0.0], [11.247, -10.823, 0.0], [0.0, 0.0, 26.207]], "symbols": ["B", "N", "B", "N", "B", "N", "B", "N", "B", "N", "B", "N", "B", "N", "B", "N", "B", "N", "B", "N", "B", "N", "B", "N", "B", "N", "B", "N", "B", "N", "B", "N", "B", "N", "B", "N", "B", "N", "B", "N", "B", "N", "Rh", "Rh", "Rh", "Rh", "Rh", "Rh", "Rh", "Rh", "Rh", "Rh", "Rh", "Rh", "Rh", "Rh", "Rh", "Rh", "Rh", "Rh", "Rh", "Rh", "Rh", "Rh", "Rh", "Rh", "Rh", "Rh", "Rh", "Rh", "Rh", "Rh", "Rh", "Rh", "Rh", "Rh", "Rh", "Rh", "Rh", "Rh", "Rh", "Rh", "Rh", "Rh", "Rh", "Rh", "Rh", "Rh", "Rh", "Rh", "Rh", "Rh", "Rh", "Rh", "Rh", "Rh", "Rh", "Rh", "Rh", "Rh", "Rh", "Rh", "Rh", "Rh", "Rh", "Rh", "Rh", "Rh", "Rh", "Rh", "Rh", "Rh", "Rh", "Rh", "Rh", "Rh", "Rh", "Rh", "Rh", "Rh", "Rh", "Rh", "Rh", "Rh", "Rh", "Rh", "Rh", "Rh", "Rh", "Rh", "Rh", "Rh", "Rh", "Rh", "Rh", "Rh", "Rh", "Rh"], "positions_A": [[7.116, -22.864, 18.923], [7.103, -21.433, 19.093], [5.857, -20.714, 18.993], [5.856, -19.268, 19.012], [4.605, -18.548, 19.017], [4.605, -17.1, 19.099], [3.352, -16.378, 19.115], [3.349, -14.937, 19.207], [12.117, -27.194, 18.899], [12.098, -25.76, 19.097], [10.861, -25.026, 18.976], [10.848, -23.594, 19.159], [9.599, -22.874, 19.08], [9.6, -21.431, 19.045], [8.348, -20.73, 18.919], [8.344, -19.287, 18.707], [7.084, -18.558, 18.76], [7.096, -17.1, 18.782], [5.839, -16.374, 18.976], [5.851, -14.942, 19.09], [4.598, -14.219, 19.106], [4.602, -12.779, 19.044], [13.347, -25.038, 19.143], [13.347, -23.596, 19.089], [12.093, -22.892, 18.972], [12.088, -21.456, 18.739], [10.83, -20.737, 18.735], [10.858, -19.271, 18.696], [9.604, -18.547, 18.568], [9.614, -17.086, 18.712], [8.353, -16.361, 18.763], [8.353, -14.942, 19.013], [7.105, -14.219, 19.012], [7.107, -12.777, 19.075], [5.858, -12.056, 18.988], [5.856, -10.607, 19.053], [14.599, -22.895, 18.89], [14.611, -21.438, 18.74], [13.354, -20.712, 18.582], [13.365, -19.243, 18.742], [12.114, -18.515, 18.741], [12.099, -17.103, 19.05], [-0.097, 0.056, 16.535], [-1.873, -3.252, 16.4], [0.674, -2.573, 16.508], [-1.184, -5.795, 16.509], [1.409, -5.148, 16.4], [3.983, -4.459, 16.521], [-0.506, -8.368, 16.514], [2.103, -7.719, 16.52], [4.674, -7.031, 16.399], [2.834, -10.299, 16.488], [5.389, -9.593, 16.404], [7.956, -8.926, 16.407], [3.504, -12.862, 16.404], [6.073, -12.166, 16.413], [8.623, -11.52, 16.403], [6.788, -14.698, 16.405], [9.607, -9.876, 14.575], [7.733, -13.123, 14.575], [-0.937, -1.623, 14.575], [-2.812, -4.87, 14.575], [-0.234, -4.194, 14.575], [2.343, -3.517, 14.575], [-2.109, -7.441, 14.575], [0.469, -6.764, 14.575], [3.046, -6.088, 14.575], [1.172, -9.335, 14.575], [3.749, -8.658, 14.575], [6.327, -7.982, 14.575], [5.624, -5.411, 14.575], [4.452, -11.229, 14.575], [7.03, -10.552, 14.575], [5.155, -13.799, 14.575], [7.967, -8.929, 12.67], [6.092, -12.176, 12.67], [8.67, -11.499, 12.67], [6.795, -14.746, 12.67], [9.373, -14.07, 12.67], [0.703, -2.57, 12.67], [11.247, -10.823, 12.67], [-1.172, -5.817, 12.67], [1.406, -5.141, 12.67], [-0.469, -8.388, 12.67], [2.109, -7.711, 12.67], [4.686, -7.035, 12.67], [3.984, -4.464, 12.67], [2.812, -10.282, 12.67], [5.389, -9.605, 12.67], [3.515, -12.852, 12.67], [6.327, -7.982, 10.746], [4.452, -11.229, 10.746], [7.03, -10.552, 10.746], [5.155, -13.799, 10.746], [7.733, -13.123, 10.746], [10.31, -12.446, 10.746], [9.607, -9.876, 10.746], [8.436, -15.693, 10.746], [-0.234, -4.194, 10.746], [-2.109, -7.441, 10.746], [0.469, -6.764, 10.746], [3.046, -6.088, 10.746], [2.343, -3.517, 10.746], [1.172, -9.335, 10.746], [3.749, -8.658, 10.746], [5.624, -5.411, 10.746], [4.686, -7.035, 8.832], [2.812, -10.282, 8.832], [5.389, -9.605, 8.832], [3.515, -12.852, 8.832], [6.092, -12.176, 8.832], [8.67, -11.499, 8.832], [7.967, -8.929, 8.832], [6.795, -14.746, 8.832], [-1.875, -3.247, 8.832], [0.0, 0.0, 8.832], [-1.172, -5.817, 8.832], [1.406, -5.141, 8.832], [0.703, -2.57, 8.832], [-0.469, -8.388, 8.832], [2.109, -7.711, 8.832], [3.984, -4.464, 8.832], [3.046, -6.088, 7.0], [1.172, -9.335, 7.0], [3.749, -8.658, 7.0], [5.624, -5.411, 7.0], [4.452, -11.229, 7.0], [7.03, -10.552, 7.0], [6.327, -7.982, 7.0], [5.155, -13.799, 7.0], [7.733, -13.123, 7.0], [9.607, -9.876, 7.0], [8.436, -15.693, 7.0], [-0.234, -4.194, 7.0], [10.31, -12.446, 7.0], [-2.109, -7.441, 7.0], [0.469, -6.764, 7.0], [2.343, -3.517, 7.0]]}, "structure_after_dft": {"cell_A": [[-3.749, -6.494, 0.0], [11.247, -10.823, 0.0], [0.0, 0.0, 26.207]], "symbols": ["B", "N", "B", "N", "B", "N", "B", "N", "B", "N", "B", "N", "B", "N", "B", "N", "B", "N", "B", "N", "B", "N", "B", "N", "B", "N", "B", "N", "B", "N", "B", "N", "B", "N", "B", "N", "B", "N", "B", "N", "B", "N", "Rh", "Rh", "Rh", "Rh", "Rh", "Rh", "Rh", "Rh", "Rh", "Rh", "Rh", "Rh", "Rh", "Rh", "Rh", "Rh", "Rh", "Rh", "Rh", "Rh", "Rh", "Rh", "Rh", "Rh", "Rh", "Rh", "Rh", "Rh", "Rh", "Rh", "Rh", "Rh", "Rh", "Rh", "Rh", "Rh", "Rh", "Rh", "Rh", "Rh", "Rh", "Rh", "Rh", "Rh", "Rh", "Rh", "Rh", "Rh", "Rh", "Rh", "Rh", "Rh", "Rh", "Rh", "Rh", "Rh", "Rh", "Rh", "Rh", "Rh", "Rh", "Rh", "Rh", "Rh", "Rh", "Rh", "Rh", "Rh", "Rh", "Rh", "Rh", "Rh", "Rh", "Rh", "Rh", "Rh", "Rh", "Rh", "Rh", "Rh", "Rh", "Rh", "Rh", "Rh", "Rh", "Rh", "Rh", "Rh", "Rh", "Rh", "Rh", "Rh", "Rh", "Rh", "Rh", "Rh"], "positions_A": [[7.349, -22.995, 18.928], [7.334, -21.563, 19.116], [6.086, -20.843, 19.098], [6.087, -19.396, 19.113], [4.834, -18.681, 19.231], [4.839, -17.234, 19.254], [3.586, -16.514, 19.39], [3.588, -15.072, 19.451], [12.336, -27.337, 19.444], [12.33, -25.892, 19.465], [11.085, -25.171, 19.339], [11.078, -23.725, 19.347], [9.838, -23.009, 19.177], [9.836, -21.564, 19.069], [8.581, -20.861, 18.924], [8.568, -19.419, 18.68], [7.307, -18.689, 18.792], [7.318, -17.225, 18.782], [6.068, -16.503, 19.072], [6.087, -15.074, 19.256], [4.836, -14.349, 19.391], [4.84, -12.91, 19.478], [13.582, -25.171, 19.466], [13.581, -23.726, 19.465], [12.334, -23.008, 19.338], [12.336, -21.566, 19.196], [11.097, -20.865, 18.942], [11.104, -19.411, 18.732], [9.844, -18.683, 18.528], [9.843, -17.21, 18.682], [8.58, -16.483, 18.794], [8.583, -15.074, 19.117], [7.337, -14.346, 19.233], [7.344, -12.911, 19.383], [6.091, -12.187, 19.432], [6.091, -10.743, 19.477], [14.836, -23.009, 19.444], [14.834, -21.565, 19.418], [13.593, -20.848, 19.239], [13.586, -19.401, 19.199], [12.36, -18.677, 18.946], [12.334, -17.237, 19.075], [-0.072, 0.04, 16.411], [-1.877, -3.246, 16.302], [0.692, -2.563, 16.397], [-1.184, -5.812, 16.396], [1.407, -5.142, 16.299], [3.991, -4.48, 16.307], [-0.444, -8.402, 16.435], [2.126, -7.71, 16.307], [4.695, -7.04, 16.307], [2.82, -10.287, 16.316], [5.387, -9.605, 16.315], [7.95, -8.919, 16.313], [3.514, -12.851, 16.316], [6.083, -12.171, 16.31], [8.636, -11.5, 16.308], [6.78, -14.718, 16.307], [9.607, -9.876, 14.486], [7.733, -13.123, 14.486], [-0.937, -1.623, 14.486], [-2.812, -4.87, 14.486], [-0.234, -4.194, 14.486], [2.343, -3.517, 14.486], [-2.109, -7.441, 14.486], [0.469, -6.764, 14.486], [3.046, -6.088, 14.486], [1.172, -9.335, 14.486], [3.749, -8.658, 14.486], [6.327, -7.982, 14.486], [5.624, -5.411, 14.486], [4.452, -11.229, 14.486], [7.03, -10.552, 14.486], [5.155, -13.799, 14.486], [7.967, -8.929, 12.593], [6.092, -12.176, 12.593], [8.67, -11.499, 12.593], [6.795, -14.746, 12.593], [9.373, -14.07, 12.593], [0.703, -2.57, 12.593], [11.247, -10.823, 12.593], [-1.172, -5.817, 12.593], [1.406, -5.141, 12.593], [-0.469, -8.388, 12.593], [2.109, -7.711, 12.593], [4.686, -7.035, 12.593], [3.984, -4.464, 12.593], [2.812, -10.282, 12.593], [5.389, -9.605, 12.593], [3.515, -12.852, 12.593], [6.327, -7.982, 10.671], [4.452, -11.229, 10.671], [7.03, -10.552, 10.671], [5.155, -13.799, 10.671], [7.733, -13.123, 10.671], [10.31, -12.446, 10.671], [9.607, -9.876, 10.671], [8.436, -15.693, 10.671], [-0.234, -4.194, 10.671], [-2.109, -7.441, 10.671], [0.469, -6.764, 10.671], [3.046, -6.088, 10.671], [2.343, -3.517, 10.671], [1.172, -9.335, 10.671], [3.749, -8.658, 10.671], [5.624, -5.411, 10.671], [4.686, -7.035, 8.77], [2.812, -10.282, 8.77], [5.389, -9.605, 8.77], [3.515, -12.852, 8.77], [6.092, -12.176, 8.77], [8.67, -11.499, 8.77], [7.967, -8.929, 8.77], [6.795, -14.746, 8.77], [-1.875, -3.247, 8.77], [0.0, 0.0, 8.77], [-1.172, -5.817, 8.77], [1.406, -5.141, 8.77], [0.703, -2.57, 8.77], [-0.469, -8.388, 8.77], [2.109, -7.711, 8.77], [3.984, -4.464, 8.77], [3.046, -6.088, 6.943], [1.172, -9.335, 6.943], [3.749, -8.658, 6.943], [5.624, -5.411, 6.943], [4.452, -11.229, 6.943], [7.03, -10.552, 6.943], [6.327, -7.982, 6.943], [5.155, -13.799, 6.943], [7.733, -13.123, 6.943], [9.607, -9.876, 6.943], [8.436, -15.693, 6.943], [-0.234, -4.194, 6.943], [10.31, -12.446, 6.943], [-2.109, -7.441, 6.943], [0.469, -6.764, 6.943], [2.343, -3.517, 6.943]]}}], "notes_on_the_results": {"notes": ["in the first cell, the atoms of the sheet's lowest plane lie from 2.51 to 3.18 Å over the contact's top plane, and the barriers are means over places that differ by up to 0.62 eV", "in the second cell, the atoms of the sheet's lowest plane lie from 2.19 to 3.14 Å over the contact's top plane, and the barriers are means over places that differ by up to 0.69 eV"]}, "run_times": ["starting structure from the learned potential PET-MAD, 2 runs (122 to 138 atoms): 230 to 270 s each on 16 vCPUs (AMD EPYC).", "r²SCAN+rVV10 relaxation in our DFT code, 3 runs (122 to 138 atoms): 374 to 5,477 s each on 60 vCPUs (AMD EPYC, Intel Xeon).", "r²SCAN+rVV10 single point in our DFT code, 2 runs (122 to 138 atoms): 185 to 245 s each on 60 vCPUs (AMD EPYC).", "r²SCAN+rVV10 single points on the whole and its two parts in our DFT code, 2 runs (122 to 138 atoms): 151 to 299 s each on 60 vCPUs (AMD EPYC, Intel Xeon)."]}